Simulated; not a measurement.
{"film": "amorphous In–Zn oxide (In:Zn = 1:1)", "defect": "an oxygen vacancy", "method": "Plane-wave PAW DFT in VASP 6.6.1, with the potentials In_d, Ga_d_GW, Zn, O and H, at 450 eV, in a periodic amorphous cell of about 72 metal atoms, made self-consistent at the one k-point (¼, ¼, ¼). Each run begins with a rough one in PBEsol, which in a charged cell gives a BRMIX warning, as it starts from neutral atoms. Every run is a single point at a structure that r²SCAN relaxed in our DFT code, in a cell that a learned potential had quenched. A defect's structure is a minimum from a search about one site. It needn't be the lowest there, nor its charge the stable one. The cell has one defect for about 100 O, and a uniform background cancels any charge. Its O are matched to the perfect film's by the least movement, which also names any vacant site, and a distance from the defect is from the nearest of that site and its H. r²SCAN and LAK are meta-GGAs, and HSE06 is a screened hybrid. A shift is a core electron's binding energy, as XPS sees it, less its element's mean in the perfect cell. An initial-state shift has no hole, and is that of the depth of r²SCAN's 1s level, for the metals too. A shift with the hole comes from the cost in total energy of taking an electron from one atom's O 1s, In 3d, Ga 2p or Zn 2p shell and out of the cell, while the valence electrons relax, without spin, and the atoms and the other core electrons are held. That cost less the 1s level's depth is set against its mean over eight O, or two atoms of that metal, drawn at random from the perfect cell, and the difference is added to the initial-state shift. A defect's cell is aligned with the perfect one on the levels of the half of the atoms that lie furthest from the defect. The atoms described are any hydroxyl's O, the nearest metal to any H on metal and, where electrons are trapped, the nearby metal or pair of metals whose spheres gain most s electrons in r²SCAN. Beside an H, those must also match the metals that hold the electrons in our DFT code. If that leaves no O or no metal, the most changed one is added, which is that within 4 Å whose 1s level the defect moves most, up or down. In, Ga and Zn count as bonded to O within 2.65, 2.35 and 2.5 Å, and to H within 2.45, 2.2 and 2.25, and H to O within 1.3.", "film's_making": "The film is modelled by 7 cubic, periodic and stoichiometric cells of 162 atoms, with no surface and no hydrogen of their own. A learned potential cooled each from a melt, at 10 K/ps from 1,900 to 700 K, at no pressure. 5 more of this film's cells were dropped for beginning to crystallise. r²SCAN relaxed the cells to zero pressure, though a cube keeps a shear stress of about 1 GPa, and aged them: it put a vacancy (neutral, and +2) or a proton at each O, or a hydride beside each metal atom, relaxed, undid that and relaxed again, and kept any form that was over 0.04 eV lower with no O–O or metal–metal bond. A wider search can still find lower ones. A sputtered or ALD film isn't made so, and its structure may differ.", "known_errors": "An initial-state shift can have the wrong sign beside a defect: in our first 450 or so defects, r²SCAN's hole added 0.4 to 1.0 eV at a hydroxyl, and took 0.3 to 1.0 eV from a metal with trapped electrons, 0.2 ± 0.1 from a hydride's metal and 0.1 ± 0.2 from an O beside a vacancy. Beside a charged defect that was alone, with no free carriers, the shifts would be roughly 0.2 eV higher for each positive charge and lower for each negative one, which can be 100% of them, and that isn't added. The few drawn atoms leave the zero of the shifts with a hole unsure by about 0.04 eV, or 8% of a shift of 0.5 eV. In five defects' cells, a cutoff of 600 eV or four k-points moved r²SCAN's shifts by at most 0.01 eV, or 2% of their mean size. Between gases, such shifts were within about 5% of those of PySCF with all electrons, though each metal had only two or three gases. No larger cell was tried, and no second code has repeated a film.", "lab_check": "Against hydroxyls' measured O 1s shifts in eight crystalline hydroxides and oxyhydroxides, r²SCAN's were 14% (0.16 eV) off on average, mostly too small, which passes our bar of 25%. LAK's and HSE06's were 12% off. In amorphous InGaZnO₄, ZnGa₂O₄ and ZnAl₂O₄, seven separations of O 1s from a metal's line, less the same in that metal's own oxide, were 92% (0.23 eV) off in r²SCAN, which misses that bar, though the sources themselves scatter by 0.1 to 0.3 eV. The shifts of metal–metal bonds in GaSe and InSe had the right sign and were 33% too small, but are too few for a test. No shift at a vacancy or a hydride was checked.", "series": "XPS shifts: oxygen vacancies in amorphous In–Zn oxide (In:Zn = 1:1)", "cell": {"name": "cell 1, site 87", "atoms_with_no_defect": "In36 Zn36 O90", "side_Å": 12.82, "film's_density_g/cm³": 6.32}, "charge": "0", "metals_about_the_vacant_site_in_the_perfect_film": "In2Zn", "atoms_within_4_Å_of_the_defect_or_described_below,_by_their_numbers_in_this_cell,_xyz_in_Å": "the vacant site: 0.00 0.00 0.00; In 25: 1.05 -1.09 0.75; Zn 69: -0.39 1.70 0.11; In 8: -1.44 -0.69 -0.82; O 80: -0.04 -1.23 -2.38; O 149: -1.71 1.67 -1.35; O 108: 1.30 2.66 0.06; O 93: -1.16 2.05 1.83; O 144: 0.69 -0.41 2.87; O 127: -1.76 -2.46 0.59; O 125: 2.85 -0.09 1.26; O 104: -3.32 0.09 0.22; O 102: 2.37 -2.32 -0.61; Zn 67: 2.94 1.70 0.51; Zn 63: 0.94 0.12 -3.41; O 84: 2.44 0.89 -2.45; Zn 46: -3.02 1.25 1.71; O 79: 1.21 -3.06 1.73; O 141: -2.59 -2.08 -1.96; In 3: -0.71 0.97 3.72; Zn 51: 2.02 -2.27 -2.46", "about_this_form": ["In r²SCAN this form's highest filled level lies 0.3 to 0.7 eV under the conduction edge. "], "atoms": [{"line": "O 1s of atom 80", "is": "the most changed O within 4 Å", "neighbours_(and_how_many_O_each_metal_has)": "Zn at 1.96 Å (4 O), In at 2.08 Å (6 O), In at 2.17 Å (5 O), Zn at 2.31 Å (5 O)", "from_the_defect_Å": 2.68, "in_the_perfect_film": "Zn at 1.93 Å (4 O), In at 2.04 Å (5 O), In at 2.13 Å (6 O)", "moved_from_there_Å": 0.29, "initial-state_shift_in_r²SCAN_eV": -0.17, "of_which_the_change_from_the_perfect_film_eV": 0.23, "shift_with_the_hole_eV": {"r²SCAN": -0.34, "LAK": -0.37, "HSE06": -0.36}}, {"line": "In 3d of atom 25", "is": "a metal with a share of the trapped electrons", "neighbours": "O at 2.13, 2.20, 2.25 and 2.26 Å; nearest metal In at 2.97 Å", "from_the_defect_Å": 1.69, "in_the_perfect_film": "O at 1.99, 2.10, 2.11, 2.22 and 2.23 Å; nearest metal Zn at 3.03 Å", "moved_from_there_Å": 0.31, "s_electrons_gained_in_r²SCAN": 0.1, "initial-state_shift_in_r²SCAN_eV": 0.33, "of_which_the_change_from_the_perfect_film_eV": 0.57, "shift_with_the_hole_eV": {"r²SCAN": -0.25, "LAK": -0.28, "HSE06": -0.29}}, {"line": "In 3d of atom 8", "is": "a metal with a share of the trapped electrons", "neighbours": "O at 2.14, 2.17, 2.28, 2.28 and 2.43 Å; nearest metal Zn at 2.78 Å", "from_the_defect_Å": 1.8, "in_the_perfect_film": "O at 2.05, 2.13, 2.14, 2.25, 2.36 and 2.41 Å; nearest metal Zn at 2.92 Å", "moved_from_there_Å": 0.29, "s_electrons_gained_in_r²SCAN": 0.05, "initial-state_shift_in_r²SCAN_eV": 0.41, "of_which_the_change_from_the_perfect_film_eV": 0.6, "shift_with_the_hole_eV": {"r²SCAN": -0.01, "LAK": -0.05, "HSE06": -0.06}}], "other_atoms_within_4_Å": {"columns": "the atom (and its neighbours), its distance from the defect in Å, its initial-state shift in r²SCAN, and the change in that from the perfect film, in eV", "rows": ["Zn 69 (3 O, was 4 O) 1.75 0.67 1.06", "O 149 (In3Zn) 2.74 0.20 0.18", "O 108 (Zn4) 2.96 0.59 0.21", "O 93 (In2Zn2) 2.98 -0.18 0.11", "O 144 (In4) 2.98 0.17 0.12", "O 127 (In2Zn2) 3.08 -0.13 0.10", "O 125 (In3Zn) 3.12 0.09 -0.01", "O 104 (In2Zn2) 3.33 0.14 0.07", "O 102 (In2Zn2) 3.37 -0.22 -0.08", "Zn 67 (4 O) 3.44 0.12 0.07", "Zn 63 (4 O) 3.54 -0.20 -0.01", "O 84 (Zn3) 3.57 -0.44 -0.09", "Zn 46 (4 O) 3.69 0.15 0.06", "O 79 (In2Zn2) 3.71 0.07 -0.07", "O 141 (In3Zn, was In2Zn) 3.86 -0.22 0.13", "In 3 (6 O) 3.91 -0.31 -0.10", "Zn 51 (5 O, was 4 O) 3.91 -0.06 -0.23"]}, "initial-state_shifts_in_r²SCAN_of_the_cell's_89_O": {"mean_change_from_the_perfect_film_of_the_12_within_4_Å_eV": 0.07, "greatest_eV": {"here": 0.59, "at_the_same_sites_in_the_perfect_film": 0.59}, "number_over_+0.8_eV": {"here": 0, "at_the_same_sites_in_the_perfect_film": 0}}, "mean_seconds_for_one_hole_on_16_vCPUs,_with_the_last_two_starting_from_r²SCAN's_orbitals": {"the start in PBEsol": 243, "r²SCAN": 572, "LAK": 520, "HSE06": 2121}, "run_times": ["r²SCAN ground state, with core levels and field gradients, in VASP, 2 runs (161 to 162 atoms): 546 to 938 s each on 16 vCPUs (AMD EPYC, Intel Xeon).", "single points with a core hole in r²SCAN, then LAK, then HSE06, in VASP, 3 runs (161 atoms): 2,487 to 3,947 s each on 16 vCPUs (AMD EPYC, Intel Xeon).", "LAK ground state, with core levels and field gradients, in VASP (161 atoms): 956 s on 16 vCPUs (Intel Xeon).", "HSE06 ground state, with core levels and field gradients, in VASP (161 atoms): 1,524 s on 16 vCPUs (Intel Xeon)."]}